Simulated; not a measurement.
{"subject": "4H-SiC with Te on 2.08% of the Si sites (1.0×10²¹ cm⁻³)", "series": ["Dopants on 2.08% of the Si sites of 4H-SiC (1.0×10²¹ cm⁻³)", "Te on Si in 4H-SiC"], "host": {"name": "4H-SiC", "space_group": "P6_3mc", "conventional_vectors_ang": {"a": [1.539, -2.665, 0.0], "b": [-3.078, 0.0, 0.0], "c": [0.0, 0.0, -10.077]}, "about": "Its lattice was relaxed beforehand in our DFT code, with r²SCAN.", "conduction_edge_at": "M", "valence_edge_at": "Γ"}, "cell": {"about": "One neutral dopant in a periodic cell with the undoped lattice, so the dopants form an ordered array, all of them substitutional, with no pairs, clusters or compensating defects. It doesn't show whether so much can be dissolved, or how much of it would be active in a real sample. In particular, one neutral dopant can't form a negative DX centre by taking another's electron.", "formula": "Si47C48Te", "nearest_dopants_apart_ang": 10.1, "vectors_ang": [[0.0, 0.0, -10.077], [-9.233, -5.331, 0.0], [-9.233, 5.331, 0.0]]}, "structure": {"method": "r²SCAN in VASP 6.6.1 (our patched build), on a k-mesh of 3×3×3, through Γ, with our own optimiser. PBEsol first relaxed 12 starts with no symmetry in a cell of 72 atoms: the dopant on each of the 2 distinct sites, and on the best one or two, with its neighbours moved out or in, with a bond broken in either of two ways, and shaken. r²SCAN then relaxed the lowest few there, each with the symmetry that it nearly had, and the best once more with no symmetry and a bond stretched. The lowest, and up to three others that might be lower at this concentration, were then relaxed in this cell. A form with less symmetry is taken only if it's lower by about 0.03 eV. In r²SCAN, a dopant whose valence differs from the replaced atom's began with a moment, and unless one is given lost it, or was lower without it. A hybrid's own relaxation, which wasn't run, might trap a carrier that this leaves free.", "known_error": "The search can miss a lower form for a dopant with two or more spare electrons. ", "site": "Si 2b, beside 4 C (hexagonal)", "point_group": "3m", "keeps_the_site's_symmetry": true, "dopant's_move_ang": 0.36, "bonds_ang": ["C 2.095", "C 2.095", "C 2.095", "C 2.272"], "the_replaced_atom's_bonds_ang": ["C 1.886", "C 1.886", "C 1.886", "C 1.895"], "atoms_near_the_dopant_ang": ["Te 0.000 0.000 0.000", "C 1.798 1.038 -0.277", "C -1.798 1.038 -0.277", "C 0.000 -2.077 -0.277", "C 0.000 0.000 2.272", "Si 1.550 0.895 -2.174", "Si -1.550 0.895 -2.174", "Si 0.000 -1.790 -2.174", "Si -3.162 0.008 0.386", "Si 1.574 -2.742 0.386", "Si -1.574 -2.742 0.386", "Si 1.587 2.734 0.386", "Si -1.587 2.734 0.386", "Si 3.162 0.008 0.386", "C 1.551 -0.896 -2.778", "C -1.551 -0.896 -2.778", "C 0.000 1.791 -2.778", "Si 1.549 0.894 2.877", "Si -1.549 0.894 2.877", "Si 0.000 -1.789 2.877", "C 3.068 -1.771 -0.260", "C -3.068 -1.771 -0.260", "C 0.000 3.542 -0.260", "C -3.090 -0.004 2.267", "C 1.548 -2.674 2.267", "C -1.548 -2.674 2.267", "C 1.542 2.677 2.267", "C -1.542 2.677 2.267", "C 3.090 -0.004 2.267", "Si 3.080 -1.779 -2.155", "Si -3.080 -1.778 -2.155", "Si 0.000 3.557 -2.155"], "other_forms": [{"energy_over_it_eV": 0.03, "site": "Si 2a, beside 4 C (quasi-cubic)", "point_group": "m", "keeps_the_site's_symmetry": false, "dopant's_move_ang": 0.36, "bonds_ang": ["C 2.101", "C 2.108", "C 2.108", "C 2.227"]}], "notes": ["Another site or form lies close, and the other methods might prefer it."]}, "lattice_strain": {"method": "r²SCAN in VASP 6.6.1 (our patched build): the doped cell's stress, less the undoped cell's and corrected for the plane waves' cutoff and the forces left on its atoms, over the host's stiffness. This is the strain that would free the cell, to first order, averaged over the dopant's orientations. It includes the free carriers' own effect. The bands below are at the undoped lattice, and the gap's further change is the undoped host's under this strain, in r²SCAN.", "known_error": "Against measured lattices, for 17 dopants in Si, Ge, diamond, GaAs, GaSb and two oxides, the median error in the strain over the dopants' density was 0.25 Å³, or 9%, with every sign right, which passed our check. In those oxides, Nb's in SrTiO₃ was 1% too large, and Sn's in In₂O₃ 37% too small. It has no layered host.", "mean_linear_strain_percent": 0.377, "by_axis_percent": {"across c": 0.529, "along c": 0.073}, "linear_strain_over_the_dopants'_density_ang3": 3.74, "gap's_further_change_eV": 0.023}, "bands": {"method": "Each method is a self-consistent run in VASP 6.6.1 (our patched build) on the structure above, with a Gaussian smearing of 0.08 eV and no spin–orbit coupling. Our own script unfolds its orbitals by projecting them on the host's Bloch states. A doped cell's band edge is where most of the weight of the host's edge state has gone, so the dopant's own states may lie in the gap beyond it. Where the dopant splits degenerate states, an edge or valley is the mean of those that fold onto one k-point of the cell. Changes are from the same cell with no dopant, and an edge's own shift is against the mean potential at the cores of the host's atoms beyond the dopant's neighbours. A share on an atom is that of the weight within all the atoms' spheres. Carriers count as free where over half of their orbital (or 35%, if that gives a whole number of them) lies on the host's few states nearest the edge, or nearly all on its nearest dozen, and the edge itself holds some. Two filled orbitals that share one such state evenly count as one. The plane waves reach 430 eV, with the PAW files C_GW, Si_GW and Te_GW. Levels are from the doped cell's valence edge, and their ranges are over the k-points that were run. The dopant's own are the states with over a quarter of their weight on it, within the energies that were looked at. For these levels, an edge that isn't well defined is taken as the undoped cell's, aligned by the potential at the cores, or, in a cell with no free carriers or partly filled band, as its lowest empty level, if that is higher.", "known_error": "Which of a dopant's carriers are bound, and its own levels, weren't checked against measurements, and one dopant in a cell can't be a mixture of charge states. Mo on 6.25% of In₂O₃'s In sites has no free electrons here in HSE06, though measured Mo-doped films have 2 to 5×10²⁰ cm⁻³. In our tests on F in ZnO and Al in Si, a cutoff of 620 eV with finer grids moved the meta-GGAs' change of gap, Fermi level and mass by at most 1%. For Al in 54 atoms of Si, a finer k-mesh moved HSE06's by 3%, 1% and under 1%. The array's shape matters. For 147 dopants in two shapes of cell, scaled to one concentration, r²SCAN's change of gap differed by a median of 0.012 eV (28% of it), and for one in ten by over 0.04 eV, or more than its own size.", "HSE06, a screened hybrid": {"k_mesh": "2×2×2, shifted off Γ", "spin": "It was run without spin.", "outcome": "It gives no free carriers.", "undoped_gap_eV": 3.136, "conduction_edge": {"note": "It isn't well defined, since the dopant spreads its weight over levels that lie well apart.", "split_between": [{"shift_eV": -1.413, "weight_percent": 10}, {"shift_eV": -0.053, "weight_percent": 64}, {"shift_eV": 0.03, "weight_percent": 18}]}, "valence_edge": {"shift_eV": -0.041, "weight_kept_percent": 98, "on_the_dopant_percent": 0.7}, "gap_between_the_cell's_filled_and_empty_bands_at_the_k_points_run_eV": 0.988, "impurity_bands_in_the_gap": [{"range_at_its_few_k_points_eV": [1.76, 2.14], "on_the_dopant_percent": 33, "on_its_neighbours_percent": 34, "can_hold_electrons": 2}], "dopant's_own_levels": [{"shell": "p", "range_at_its_few_k_points_eV": [2.14, 2.14], "on_the_dopant_percent": 34}, {"shell": "s", "range_at_its_few_k_points_eV": [3.82, 3.83], "on_the_dopant_percent": 32}], "energies_looked_at_eV": [-1.0, 6.7], "notes": ["Its k-mesh is too coarse to give a wide band's mean level or filling, and may part one such band into several entries."]}, "r²SCAN, a meta-GGA": {"k_mesh": "5×5×5, through Γ", "spin": "It was run without spin.", "outcome": "It gives no free carriers.", "undoped_gap_eV": 2.605, "conduction_edge": {"note": "It isn't well defined, since the dopant spreads its weight over levels that lie well apart.", "split_between": [{"shift_eV": -1.088, "weight_percent": 11}, {"shift_eV": -0.055, "weight_percent": 64}, {"shift_eV": 0.039, "weight_percent": 18}]}, "valence_edge": {"shift_eV": -0.04, "weight_kept_percent": 98, "on_the_dopant_percent": 0.6}, "gap_between_the_cell's_filled_and_empty_bands_at_the_k_points_run_eV": 0.662, "impurity_bands_in_the_gap": [{"mean_eV": 1.85, "range_eV": [1.56, 1.93], "filled_percent": 100, "on_the_dopant_percent": 32, "on_its_neighbours_percent": 33, "can_hold_electrons": 2}], "dopant's_own_levels": [{"shell": "p", "lies": "in the gap", "mean_eV": 1.85, "range_eV": [1.56, 1.93], "filled_percent": 100, "on_the_dopant_percent": 32}], "energies_looked_at_eV": [-1.1, 6.1]}, "TASK, a meta-GGA made for band gaps": {"k_mesh": "5×5×5, through Γ", "spin": "It was run without spin.", "outcome": "It gives no free carriers.", "undoped_gap_eV": 2.954, "conduction_edge": {"note": "It isn't well defined, since the dopant spreads its weight over levels that lie well apart.", "split_between": [{"shift_eV": -1.29, "weight_percent": 11}, {"shift_eV": -0.054, "weight_percent": 65}, {"shift_eV": 0.071, "weight_percent": 18}]}, "valence_edge": {"shift_eV": -0.039, "weight_kept_percent": 98, "on_the_dopant_percent": 0.6}, "gap_between_the_cell's_filled_and_empty_bands_at_the_k_points_run_eV": 0.869, "impurity_bands_in_the_gap": [{"mean_eV": 1.99, "range_eV": [1.7, 2.07], "filled_percent": 100, "on_the_dopant_percent": 33, "on_its_neighbours_percent": 34, "can_hold_electrons": 2}], "dopant's_own_levels": [{"shell": "p", "lies": "in the gap", "mean_eV": 1.99, "range_eV": [1.7, 2.07], "filled_percent": 100, "on_the_dopant_percent": 33}], "energies_looked_at_eV": [-1.0, 6.5]}, "LAK, a meta-GGA made for gaps and bonding": {"k_mesh": "5×5×5, through Γ", "spin": "It was run without spin.", "outcome": "It gives no free carriers.", "undoped_gap_eV": 3.008, "conduction_edge": {"note": "It isn't well defined, since the dopant spreads its weight over levels that lie well apart.", "split_between": [{"shift_eV": -1.284, "weight_percent": 10}, {"shift_eV": -0.061, "weight_percent": 64}, {"shift_eV": 0.039, "weight_percent": 18}]}, "valence_edge": {"shift_eV": -0.038, "weight_kept_percent": 98, "on_the_dopant_percent": 0.6}, "gap_between_the_cell's_filled_and_empty_bands_at_the_k_points_run_eV": 0.893, "impurity_bands_in_the_gap": [{"mean_eV": 2.02, "range_eV": [1.76, 2.09], "filled_percent": 100, "on_the_dopant_percent": 33, "on_its_neighbours_percent": 33, "can_hold_electrons": 2}], "dopant's_own_levels": [{"shell": "p", "lies": "in the gap", "mean_eV": 2.02, "range_eV": [1.76, 2.09], "filled_percent": 100, "on_the_dopant_percent": 33}, {"shell": "s", "lies": "in the conduction band", "mean_eV": 3.49, "range_eV": [3.39, 3.63], "filled_percent": 0, "on_the_dopant_percent": 31}], "energies_looked_at_eV": [-1.2, 6.5]}, "agreement": "The methods agree on the number of free carriers."}, "repeat_in_a_second_code": {"method": "This case was drawn to be run in PBEsol in both VASP and Quantum ESPRESSO 7.5 (PseudoDojo's norm-conserving potentials, at 90 Ry), on the same structure and k-points. That tests the programs and potentials, and not the functional or our unfolding, since both take VASP's weights. Nor are these strains predictions, as the atoms aren't at rest in PBEsol.", "linear_strain_over_the_dopants'_density_ang3": {"VASP": 3.59, "Quantum ESPRESSO": 3.66, "difference_percent": 2}}, "run_times": ["PBEsol bands of the doped cell in Quantum ESPRESSO (96 atoms): 1,309 s on 32 vCPUs (AMD EPYC).", "PBEsol bands of the undoped cell in Quantum ESPRESSO (96 atoms): 867 s on 32 vCPUs (Intel Xeon)."]}